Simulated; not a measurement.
{"formula": "Zr10RhSb5", "space_group": "I422", "property": "electric field gradients and quadrupole couplings", "method": {"name": "r²SCAN", "program": "dft", "known_error": "In our tests on 74 crystals, 83 quadrupole couplings of various elements lay typically 10% from the measured ones, and within 25% four times in five, though small ones can be far off."}, "notes": ["The gradients are for atoms at rest. Vzz is the tensor's principal value of largest size. A coupling is the size of eQVzz/h, for the isotope's tabulated quadrupole moment Q (Stone, IAEA, INDC(NDS)-0833, 2021). A site's number counts its element's sites in the structure's order.", "Spin–orbit coupling is left out, which can move the gradients at and beside Sb. In our tests it moved some heavy elements' by next to nothing, and Bi's in Bi₂Se₃ by over half."], "caution": "Some of these results are doubtful; see the notes after them.", "structure": {"cell": {"a": 11.167, "c": 5.575}, "sites": [["Zr", "4c", 0, 0.5, 0], ["Zr", "16k", 0.077, 0.2166, 0.7545], ["Rh", "2a", 0, 0, 0], ["Sb", "2b", 0, 0, 0.5], ["Sb", "8j", 0.3369, 0.8369, 0.25]], "relaxed_in": "r²SCAN", "starting_structure": "a calculated one, made by putting other elements into a structure from the Materials Project or the Crystallography Open Database and relaxing it with the learned potential PET-OMat"}, "values": {"sites": {"Zr1": {"Vzz_1e21_V_per_m2": 4.01, "asymmetry": 0.13, "isotope": "91Zr", "quadrupole_coupling_size_MHz": 17.1, "highest_NQR_line_MHz": 5.1}, "Zr2": {"Vzz_1e21_V_per_m2": -5.43, "asymmetry": 0.34, "isotope": "91Zr", "quadrupole_coupling_size_MHz": 23.1, "highest_NQR_line_MHz": 6.79}, "Rh": {"Vzz_1e21_V_per_m2": 7.12, "asymmetry": 0.0}, "Sb1": {"Vzz_1e21_V_per_m2": 9.9, "asymmetry": 0.0, "Vzz_axis": "along c (towards a neighbouring Rh)", "isotope": "121Sb", "quadrupole_coupling_size_MHz": 130, "highest_NQR_line_MHz": 39.0}, "Sb2": {"Vzz_1e21_V_per_m2": 12.1, "asymmetry": 0.87, "Vzz_axis": "at 62° to its shortest bond (to Zr)", "isotope": "121Sb", "quadrupole_coupling_size_MHz": 159, "highest_NQR_line_MHz": 43.0}}}, "ground_state": {"method": "r²SCAN", "program": "dft", "energy_above_hull_meV_per_atom": 11, "magnetic_order": "none"}, "notes_on_the_results": {"notes": ["By Löwdin's projections, Sb1's p orbital along the axis of Vzz holds 1.16 electrons, and the two across it 1.23 each on average; Sb2's p orbital along the axis of Vzz holds 1.22 electrons, and the two across it 1.27 each on average. These counts move charge from anions to cations, so they compare only between sites with like neighbours, and to about 0.03 electron. In our tests an imbalance of under 0.2 electron followed the gradient poorly.", "At Zr1, Zr2 and Rh, a coarser mesh of k-points may change the gradient by up to a quarter, or by 0.04 × 10²¹ V/m² where it is small.", "Where the asymmetry is near 1, Vzz's sign and axis say little."]}, "run_times": {"this_property": ["r²SCAN single point with electric field gradients, 2 runs (16 atoms): 24 s (320 k-points) and 38 s (648 k-points) on 16 vCPUs (Intel Xeon).", "r²SCAN single point (16 atoms, 320 k-points): 36 s on 16 vCPUs (Intel Xeon).", "Together these used 26 vCPU-minutes."]}}